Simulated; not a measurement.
{"formula": "Y5Al2Sb", "space_group": "I4/mcm", "property": "orbital make-up of the electronic states", "method": {"name": "r²SCAN, with Löwdin's projections of the states", "program": "our DFT code", "known_error": "In our tests on 61 crystals, our DFT code and VASP agreed within 0.05 eV on a centre and 1 point on a share nine times in ten, but another choice of orbitals often changes a share by 10 to 60% of itself, and typically moves a centre by 0.1 eV, or by 0.3 for an early metal's d and 0.7 for a metal's p."}, "notes": ["Our DFT code projects the states on free atoms' orbitals, made orthogonal by Löwdin's method, and our own script averages over energy, so counts and shares are approximate.", "A shell's centre is the mean energy of the middle 80% of its filled states, over all its element's atoms, and its marks are the means around their 10% and 90% points. Its count includes its share of the bonds, so a formally empty shell has one too.", "Energies are from the Fermi level, and states are counted down to −17 eV. A shell may have gaps between its marks, so its centre is a mean and needn't be a level. Weight in a distant band can pull a mark far out, and the centre too.", "Densities of states are of both spins, and are converged to about 5%, except beside narrow peaks and in dips. Those at the Fermi level are averaged over about 0.1 eV, so beside a steep edge they take in its tail.", "The rest of the states lies in shells that aren't named, such as most elements' outer s, or in no orbital, as between the atoms. Most metals' empty p shells aren't projected on, so their neighbours' counts and shares take in part of that weight.", "The d shell of Y is wide enough to take in part of the neighbours' states, so its weight in the filled states and at the Fermi level can be too high.", "These states are calculated without spin–orbit coupling, which would split Sb 5p."], "caution": "The crystal's structure or ground state is in some doubt; see the notes after the results.", "structure": {"cell": {"a": 7.991, "c": 13.643}, "sites": [["Y", "4c", 0, 0, 0], ["Y", "16l", 0.163, 0.663, 0.1463], ["Al", "8h", 0.3738, 0.8738, 0], ["Sb", "4a", 0, 0, 0.25]], "relaxed_in": "r²SCAN", "starting_structure": "a calculated one from the Alexandria database"}, "values": {"filled_shells": {"Y 4d": {"electrons_per_atom": 2.0, "centre_eV": -1.56, "lower_mark_eV": -4.5, "upper_mark_eV": -0.2}, "Al 3p": {"electrons_per_atom": 2.5, "centre_eV": -1.65, "lower_mark_eV": -4.1, "upper_mark_eV": -0.6}, "Sb 5s": {"electrons_per_atom": 1.5, "centre_eV": -9.88, "lower_mark_eV": -10.0, "upper_mark_eV": -8.9}, "Sb 5p": {"electrons_per_atom": 3.8, "centre_eV": -3.16, "lower_mark_eV": -4.0, "upper_mark_eV": -1.6}}, "states_at_the_fermi_level_per_eV_per_atom": 0.9, "mean_states_per_eV_per_atom_in_ranges_from_the_fermi_level": {"−1.5 to 0 eV": 0.83, "−0.3 to 0 eV": 0.8, "0 to 0.3 eV": 0.95, "0 to 1.5 eV": 0.84}, "shares_at_the_fermi_level_percent": {"Y 4d": 84, "Al 3p": 7, "Sb 5p": 1, "the rest": 7}, "states_at_the_fermi_level_per_eV_per_atom_of_its_element": {"Y 4d": 1.21, "Al 3p": 0.26, "Sb 5s": 0.007, "Sb 5p": 0.062}}, "ground_state": {"method": "r²SCAN", "program": "our DFT code", "energy_above_hull_meV_per_atom": 21, "magnetic_order": "ferromagnetic", "kind_of_order_is_decided_in_this_method": false}, "notes_on_the_results": {"notes": ["Within 1.5 eV of the Fermi level the density of states, per eV and atom and averaged over about 0.1 eV, is highest (1.32) at +0.55 eV. It stays above half of that from −0.42 to +1.03 eV. Within 1.5 eV of the Fermi level it is lowest (0.36) at +1.40 eV.", "The remaining notes are on the crystal's structure and ground state.", "The crystal lies 21 meV per atom above another structure of this formula, one from our own calculations in space group Cmcm.", "The magnetic order is undecided, since the lowest states are too close to rank with confidence. DFT often gives a metal weak moments that the real one lacks, so this one's may not be real."]}, "run_times": {"this_property": ["Our DFT code, r²SCAN single point with density of states, 2 runs (16 atoms, 5×5×5 k-mesh, 10×10×10 k-mesh for the density of states, spin-polarised): 72 s to 2.1 min each on 16 vCPUs (AMD EPYC)."]}}